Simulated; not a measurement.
{"material": "amorphous Ti₇₄Nb₂₀Si₆ oxide", "nominal_atomic_percent": {"Nb": 6.45, "O": 67.74, "Si": 1.94, "Ti": 23.87}, "how_its_cells_were_made": "The learned potential PET-MAD-S 1.6 cooled 6 melts of about 98 atoms (starting temperature 2700 to 3200 K) at 59 to 71 K/ps, with its pressure corrected to DFT's, to 45% of their starting temperature, and then to 300 K in a few ps. VASP, in r²SCAN+rVV10 without spin, then relaxed each glass's atoms and volume at 0 K. Springs kept the hot anions from pairing. So fast a quench leaves more disorder than a real glass has, and the composition may really crystallise or unmix.", "cell": "Number 3 of 6. One cell's values scatter about the glass's.", "atoms_in_the_cell": {"Nb": 6, "O": 65, "Si": 2, "Ti": 23}, "structure": {"method": "A learned potential's quench, last relaxed in r²SCAN+rVV10 by our DFT code.", "cubic_cell_side_angstrom": 10.471, "positions_angstrom": {"Nb": [[6.67, 6.4, 4.96], [8.97, 10.42, 4.2], [8.7, 6.87, 7.38], [8.27, 4.6, 2.16], [2.96, 2.51, 5.31], [5.06, 10.25, 0.17]], "O": [[7.09, 4.6, 3.95], [9.06, 0.89, 0.11], [7.45, 6.86, 9.85], [4.45, 3.24, 1.04], [6.53, 3.21, 6.47], [4.23, 0.59, 1.62], [8.06, 0.18, 2.57], [4.56, 8.71, 9.4], [1.28, 3.42, 1.76], [9.15, 2.68, 2.34], [3.96, 9.87, 3.95], [1.67, 7.34, 9.35], [0.06, 6.52, 6.74], [10.42, 1.63, 6.6], [6.37, 1.31, 0.27], [0.39, 6.79, 1.41], [2.8, 6.1, 7.34], [5.53, 5.95, 1.13], [1.38, 2.01, 9.77], [0.81, 10.46, 1.64], [6.9, 7.57, 6.61], [3.86, 3.73, 8.78], [9.43, 4.05, 5.77], [6.43, 3.62, 9.02], [5.18, 5.79, 5.96], [8.66, 6.61, 5.22], [10.08, 9.59, 5.83], [9.75, 6.35, 8.98], [2.74, 5.68, 1.15], [6.32, 2.06, 2.89], [9.85, 8.85, 3.33], [8.1, 6.47, 1.94], [3.45, 7.8, 5.33], [2.61, 1.7, 3.28], [10.44, 10.25, 8.68], [9.53, 8.66, 0.37], [8.49, 8.63, 8.07], [7.52, 9.83, 5.29], [6.03, 7.64, 3.9], [10.0, 4.74, 3.3], [9.54, 4.88, 0.62], [3.91, 6.35, 3.37], [2.25, 9.94, 10.13], [8.16, 1.78, 4.75], [5.11, 9.77, 6.71], [2.32, 9.38, 7.32], [4.78, 8.5, 1.42], [4.37, 1.09, 9.38], [4.75, 1.93, 4.81], [7.23, 3.56, 1.11], [7.64, 5.31, 7.46], [0.15, 0.99, 3.79], [3.97, 3.84, 3.38], [0.83, 3.95, 7.49], [8.8, 3.03, 8.05], [2.17, 8.67, 2.71], [1.29, 3.3, 4.74], [3.44, 4.16, 5.99], [6.8, 9.28, 10.44], [7.36, 0.3, 8.2], [1.51, 5.95, 4.69], [5.03, 6.27, 8.94], [2.07, 0.24, 5.29], [2.61, 1.93, 7.11], [1.46, 4.69, 9.63]], "Si": [[7.38, 3.72, 7.74], [10.0, 3.12, 6.95]], "Ti": [[6.69, 2.71, 4.68], [10.21, 5.5, 4.98], [9.05, 6.78, 0.34], [1.02, 5.02, 0.91], [3.59, 9.51, 5.8], [0.41, 2.84, 3.2], [1.92, 0.03, 3.37], [4.49, 2.14, 2.69], [4.04, 8.24, 3.05], [6.9, 9.47, 6.92], [0.62, 0.47, 10.27], [1.07, 6.0, 8.31], [0.68, 10.45, 6.86], [8.33, 9.96, 9.5], [7.87, 1.65, 1.46], [4.15, 5.02, 1.91], [4.37, 5.25, 7.69], [2.15, 3.04, 8.54], [3.22, 5.95, 5.09], [5.21, 2.64, 9.93], [5.77, 7.26, 10.37], [0.31, 8.58, 1.85], [2.76, 8.72, 8.98]]}}, "density": {"method": "The volume that VASP's r²SCAN+rVV10 gave after the learned potential's quench.", "known_error": "It was 4% from the measured density (root mean square) in 45 oxide glasses and dense films.", "g_per_cm3": 3.98}, "thermal_conductivity": {"method": "Calculated by the harmonic theory of Allen and Feldman, in r²SCAN+rVV10 without spin, by our plane-wave PAW DFT code. That relaxed the cell's atoms again at its volume, to 0.003 eV/Å, and found its force constants by perturbation theory, at 500 eV and Γ. They were interpolated to 4×4×4 wavevectors, with the long-ranged forces of the Born charges. A mode's diffusivity sums its couplings to the others by the heat flux, and we gave that sum's delta function a Gaussian's standard deviation of 1.2 meV, which is four spacings of the lower half of the modes. The modes have Bose–Einstein statistics, and the structure is frozen at every temperature. Anharmonicity, the long free paths of sound waves, any electrons' heat and a film's interfaces are left out.", "known_error": "It usually reads low, and it failed its check on films. For about 55 bulk oxide glasses at room temperature, it gave a median 0.8 of the measured value, and 0.65 to 1.1 for eight in ten. About a quarter of those were measured as diffusivities, which we multiplied by our own heat capacities. For 19 oxide and nitride films the median was 0.8 too, but that range was 0.5 to 1.6, and it predicted the changes between one laboratory's films no better than assuming none. In–Zn and In–Ga–Zn oxides read 0.45 to 0.75, and no oxide of Hf or Zr could be checked. Other temperatures are nearly unchecked, and the cold values can be much lower still, as Si₃N₄'s was at 100 K.", "cautions": ["Some of these results are doubtful; see the notes after them."], "at_300_k_w_per_m_k": 1.1, "along_x_y_and_z_at_300_k_w_per_m_k": [1.09, 1.11, 1.11], "by_temperature_w_per_m_k": {"100 K": 0.527, "150 K": 0.748, "200 K": 0.907, "250 K": 1.02, "300 K": 1.1, "400 K": 1.21, "500 K": 1.27, "600 K": 1.31}, "notes_on_the_results": {"cautions": ["In this cell, some interpolated modes away from Γ are imaginary, and are left out."]}}, "dielectric_response": {"method": "Perturbation theory in r²SCAN+rVV10 by our DFT code, on a shifted 2×2×2 mesh, with the ions' part from the harmonic modes at Γ. One soft mode can dominate that part in a cell.", "known_error": "These weren't themselves checked against measurements. In 356 oxide cells both constants were a median 2% above those of a method in VASP, whose static constant erred by about 25% against measured oxides. That one was 1.6 to 1.8 times too high for five of nine films with much La or Zr, and only 0.4 to 0.6 of the four highest measured constants, those of Nb₂O₅, SrTa₂O₆, LaLuO₃ and a bismuth borate.", "electronic_dielectric_constant": 5.15, "static_dielectric_constant": 25.4, "mean_born_charges_e": {"Nb": 6.29, "O": -2.56, "Si": 4.04, "Ti": 5.25}}, "run_times": ["r²SCAN+rVV10 relaxation, perturbation theory with a field and Allen–Feldman sums in our DFT code (96 atoms): 446 s on 16 vCPUs (AMD EPYC)."]}